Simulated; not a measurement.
{"formula": "Cu2MgSiS4", "space_group": "I-42m", "property": "point defect", "of": {"defect": "Sm on Cu's site"}, "method": {"name": "r²SCAN supercell at one k-point, searched from several starting structures in PBEsol, corrected for its size, and set against HSE06's band edges, with the 4f electrons of Sm held in the core, as many as Sm³⁺ has", "program": "VASP 6.6.1, with our DFT code for the band edges and the permittivity, and pydefect 0.10.1 for the correction", "known_error": "This sort of defect wasn't checked systematically, but donors' levels deeper than 0.1 eV were 0.4 eV from measured ones on average, and anion vacancies' 0.6 eV; any level at which the 4f shell of Sm gains or loses an electron is missing, and so is any charge that needs one; formation energies were 0.5 eV off for Schottky and Frenkel pairs, nearly all in halides, and a like calculation of neutral oxygen vacancies was 0.8 eV off."}, "notes": ["Only the nearest neighbours are listed, so longer bonds may be left out.", "The remaining notes are on the crystal's structure and ground state.", "r²SCAN puts Cu's and Ag's filled d levels too high, so such a compound's gap is typically 0.6 to 1.1 eV too narrow, and can close."], "caution": "Some of these results are doubtful; see the notes after them.", "values": {"stable_charges": null, "transition_levels": null, "formation_energy_with_fermi_level_at_valence_band_top_eV": null, "formation_energy_with_fermi_level_in_mid_gap_eV": null}, "structure": {"cell": {"a": 5.391, "c": 10.228}, "sites": [["Cu", "4d", 0, 0.5, 0.25], ["Mg", "2a", 0, 0, 0], ["Si", "2b", 0, 0, 0.5], ["S", "8i", 0.2249, 0.2249, 0.3742]], "relaxed_in": "r²SCAN", "starting_structure": "a calculated one from the Open Quantum Materials Database"}, "ground_state": {"method": "r²SCAN", "program": "our DFT code", "energy_above_hull_meV_per_atom": 3, "magnetic_order": "none"}, "notes_on_the_results": {"notes": ["Charges from +2 to −4 were calculated, in a supercell of 48 atoms whose images lie 9.9 Å apart. There, at one mean-value k-point, away from Γ, VASP relaxed 25 defect structures with PBEsol, and then, with r²SCAN, the best at each charge that the defect held. A relaxation stops, often at its first step in the second functional, once it is predicted to gain under 4 meV more in the first or 8 meV in the second, and that gain is counted. One that runs out of steps may have up to 50 meV left. The size correction (after Kumagai and Oba) uses a static permittivity of 8.2.", "The band edges are HSE06's, by our DFT code, 3.0 eV apart. Aligned by the mean electrostatic potential, HSE06's valence-band top lies 0.78 eV below r²SCAN's, and its conduction-band bottom 0.07 eV above r²SCAN's, whose gap is 2.13 eV with the supercell's settings. Unless it is said below, a deep level stays put while those edges move, so its depth changes by that edge's shift.", "The defect's levels aren't settled, since at a charge of −2 and −4 the whole cell rearranged. Started from the same rearrangement, the perfect supercell gains nothing that matters in PBEsol, so the rearrangement is the defect's own, and reaches too far for this cell.", "The study goes on without counting those runs of the defect, so none of the numbers below is settled. That leaves no calculated state at a charge of −4, though one there may be stable. It may lie far lower, so any formation energy below may be far too high, and any charge beyond those that were calculated is a guess. As the Fermi level rises through the gap, the defect's charge goes from +2 to +1, then 0, then −1, then −2. (+2/+1) lies 1.86 eV above the valence-band top and 1.11 eV below the conduction-band bottom. (+1/0) lies 2.00 eV above the valence-band top and 0.98 eV below the conduction-band bottom. (0/−1) lies 2.72 eV above the valence-band top and 0.26 eV below the conduction-band bottom. (−1/−2) lies 2.91 eV above the valence-band top and 0.06 eV below the conduction-band bottom.", "At a charge of +2, it has 4 S at 2.62 to 2.65 Å, where Cu had 4 S at 2.30 Å. At a charge of +1, with one unpaired electron and 67% of the atoms' spin on one Sm, it has 4 S at 2.62 to 2.67 Å, where Cu had 4 S at 2.30 Å. At a charge of 0, it has 5 S at 2.63 to 2.89 Å and 1 Cu at 2.91 Å, where Cu had 4 S at 2.30 Å, and lies 1.2 Å off the site, and 3 S atoms have moved 0.6 to 0.8 Å off their sites. At a charge of −1, with one unpaired electron and 64% of the atoms' spin on one Sm, one Si, one Cu and one S, it has 4 S at 2.52 to 2.80 Å, 1 Cu at 2.89 Å and 1 Si at 2.91 Å, where Cu had 4 S at 2.30 Å, and lies 0.6 Å off the site, and one Cu atom has moved 1.1 Å towards the defect's site. At a charge of −2, it has 4 S at 2.54 to 2.84 Å, 1 Si at 2.82 Å and 1 Cu at 2.83 Å, where Cu had 4 S at 2.30 Å, and lies 0.7 Å off the site, and one S atom has moved 1.2 Å away from the defect's site.", "Formation energy, not settled: 4.32 eV with the Fermi level in mid-gap (1.35 eV at the valence-band top and 4.88 eV at the conduction-band bottom), under the conditions of growth that favour the defect most, with chemical potentials, counted from the elements at 0 K, of −4.91 eV for Sm and 0.00 eV for Cu, in equilibrium with elemental Cu, solid Cu₃SiS₄ from Alexandria, solid Cu₅Si₂S₇ (structure by analogy) and solid Sm₃CuSiS₇ from the Materials Project. The competing phases have Sm only as trivalent, so a real phase with another valence could raise the defect's least cost. These energies put the crystal 3 meV per atom above its competing phases of other formulas, which is within the functional's error, so it is taken as level with them, which narrows the chemical potentials' range or fixes them.", "At a charge of +1 the defect can capture a hole from the valence-band top, which frees 1.86 eV. Its luminescence isn't settled, since its levels aren't, so these numbers are only for information. The atoms then move, by 1.5 amu^½ Å in mass-weighted distance, and give 0.16 eV to phonons, so the emission peaks at 1.70 eV. Of that relaxation, 0.10 eV is the correction for the cell's size, mostly for the ions' polarisation beyond it. The motion and its forces are only those within the cell. They relax too little within the cell for the phonons' energy to be told from noise, but by a classical estimate the band is 0.22 eV wide at half its height at 300 K. As it came, that energy is 41 meV, for a Huang–Rhys factor of 4.0, which is only for information. The two states' parabolas cross 4.4 eV up, which is the classical barrier to capture without light. Any error in HSE06's gap passes into these energies.", "At a charge of −2 and −4 at least one starting structure didn't settle, or rearranged the whole cell, and is left out. The 4f electrons of Sm are held in the core, so any band edge, level or trapping that they would bring is left out. That near the conduction-band bottom, and at so high a charge, (−1/−2) may not lie in the gap at all, given the error of the correction for the cell's size.", "These further numbers aren't settled. States at a charge of −2 and −4 aren't counted, since the whole cell rearranged. If they are counted, then by r²SCAN's own states, at +2, +1, 0, −1, −2, −3 and −4, (0/−2) lies 0.54 eV below the conduction-band bottom, and the uncounted state at a charge of −4 misses being stable by 0.65 eV."]}, "run_times": {"this_property": ["Our DFT code, r²SCAN single point (8 atoms, 75 k-points): 7 s on 4 vCPUs (Intel Xeon).", "Our DFT code, HSE06 single point with band energies (8 atoms, 75 k-points, bands at 4 k-points): 22 s on 16 vCPUs (Intel Xeon).", "Our DFT code, r²SCAN single point with band energies (8 atoms, 147 k-points, bands at 4 k-points): 7 s on 4 vCPUs (Intel Xeon).", "Our DFT code, r²SCAN DFPT Γ-point phonons, permittivity and Born charges with their ground state (8 atoms, 5×5×5 k-mesh, further k-points of its own for the field's response): 21 s on 16 vCPUs (AMD EPYC).", "pydefect, finite-size charge corrections, 31 runs: 2 to 3 s each on 4 vCPUs (AMD EPYC), summing to 76 s.", "Its runs, timed or not, include those on the perfect crystal, and any on an element, but not those behind its hull of competing phases."]}}